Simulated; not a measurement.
{"formula": "C9H15ClN2O3", "space_group": "P2_1", "property": "band gap under pressure", "method": {"name": "r²SCAN+rVV10, from cells of slightly less and more volume with the shape and atoms relaxed, at 0 K", "program": "dft", "known_error": "In our tests of r²SCAN on nine mostly stiff crystals without moments, the gap's dE/d ln V was on average 1.0 eV from the measured one and its dE/dP 7 meV per GPa, though a soft crystal's error per GPa can be many times that."}, "notes": ["Its molecules, chains or layers are only weakly bound to one another, so the modulus, and any slope per GPa, is rough.", "The remaining notes are on the crystal's structure and ground state.", "In a crystal of molecules, the gap in r²SCAN+rVV10 was typically 35 to 45% narrower than by G₀W₀ in our tests."], "values": {"gap_slope_with_pressure_meV_per_GPa": -121, "gap_slope_with_log_volume_eV": 1.8, "least_direct_gap_slope_with_log_volume_eV": 1.8, "hydrostatic_bulk_modulus_GPa": 14.8}, "structure": {"cell": {"a": 7.298, "b": 5.874, "c": 13.477, "beta": 105.06}, "sites": [["C", "2a", 0.0108, 0, 0.2288], ["C", "2a", 0.108, 0.5873, 0.7002], ["C", "2a", 0.1095, 0.4461, 0.8772], ["C", "2a", 0.1304, 0.6052, 0.9563], ["C", "2a", 0.2059, 0.2391, 0.8989], ["C", "2a", 0.2265, 0.3949, 0.6717], ["C", "2a", 0.2448, 0.5607, 0.054], ["C", "2a", 0.321, 0.1922, 0.996], ["C", "2a", 0.3409, 0.3542, 0.0735], ["H", "2a", 0.0622, 0.7392, 0.5567], ["H", "2a", 0.0892, 0.8495, 0.2649], ["H", "2a", 0.0555, 0.7665, 0.942], ["H", "2a", 0.1027, 0.0408, 0.4385], ["H", "2a", 0.1102, 0.2943, 0.3839], ["H", "2a", 0.1142, 0.1321, 0.2245], ["H", "2a", 0.1978, 0.7291, 0.7361], ["H", "2a", 0.1901, 0.1114, 0.8389], ["H", "2a", 0.2599, 0.6858, 0.1148], ["H", "2a", 0.2949, 0.7218, 0.4626], ["H", "2a", 0.3768, 0.8892, 0.5534], ["H", "2a", 0.3954, 0.0314, 0.0128], ["H", "2a", 0.4247, 0.396, 0.2212], ["H", "2a", 0.4707, 0.532, 0.763], ["H", "2a", 0.4958, 0.2798, 0.6966], ["O", "2a", 0.1464, 0.2439, 0.6127], ["O", "2a", 0.2586, 0.8316, 0.5086], ["O", "2a", 0.4593, 0.3052, 0.1674], ["N", "2a", 0.0189, 0.1712, 0.3977], ["N", "2a", 0.4124, 0.403, 0.7149], ["Cl", "2a", 0.3413, 0.4893, 0.3506]], "relaxed_in": "r²SCAN+rVV10", "starting_structure": "a measured one from the Crystallography Open Database"}, "ground_state": {"method": "r²SCAN+rVV10", "program": "dft", "energy_above_hull_meV_per_atom": 122, "band_gap_eV": 3.82, "magnetic_order": "none"}, "notes_on_the_results": {"notes": ["With 2% less and more volume (steps of 0.02 in ln V), and the shape and atoms relaxed, the pressure changes by +0.31 and −0.28 GPa, which is a bulk modulus of 14.8 GPa. Each 1% of volume changes a by 0.04%, b by 0.83% and c by 0.11%, and the angles too.", "The r²SCAN+rVV10 gap changes by −37 meV when squeezed and by +35 meV when stretched, so dE/d ln V is 1.80 eV and dE/dP is −121.3 meV per GPa.", "The gap stays direct, so the least direct gap has nearly the same slope."]}, "run_times": {"this_property": ["r²SCAN+rVV10 relaxation in a fixed cell, 9 runs (60 atoms, 80 k-points): from 47 s (1 step) to 3.5 min (10 steps) on 16 vCPUs (Intel Xeon), summing to 19 min.", "r²SCAN+rVV10 single point with band energies, 3 runs (60 atoms): from 24 s (18 k-points, bands at 33 k-points) to 37 s (24 k-points, bands at 36 k-points) on 16 vCPUs (Intel Xeon), summing to 93 s.", "Together these used 5.4 vCPU-hours."]}}